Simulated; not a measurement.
{"formula": "Nb6Mo3Fe", "space_group": "P2_1/m", "property": "Bader charges", "method": {"name": "r²SCAN, with Bader's analysis of the density", "program": "our DFT code", "known_error": "In our tests on over 100 crystals, our DFT code's and VASP's mean charges of an element differed by 0.01 e in the median, and by about 0.3 e at most, in perchlorates, where our DFT code's match a calculation with all the electrons."}, "notes": ["Sites are numbered by element in the order of the structure's list, and are given only where an element's atoms differ by 0.05 e or more.", "A Bader charge is not an oxidation state: in a salt it's usually smaller, and in an alloy it also counts how the atoms share the space.", "Our own script averages the atoms' charges, and gives any maximum of the density on a bond between two like atoms of a non-metal or metalloid to those atoms.", "Electrons between the atoms, as in an electride, count as an atom's unless the density has a maximum there.", "The remaining notes are on the crystal's structure and ground state.", "r²SCAN puts the magnetic metals Cr, Fe and Co too low in energy beside many of their compounds, so one that has been made can seem unstable, most of all where that element is among its competing phases.", "r²SCAN can give a metal moments that are too large, or that the real one lacks, and can choose the wrong order."], "structure": {"cell": {"a": 7.866, "b": 4.546, "c": 9.65, "beta": 106.14}, "sites": [["Nb", "2e", 0.0442, 0.25, 0.3978], ["Nb", "2e", 0.2561, 0.25, 0.9976], ["Nb", "2e", 0.3497, 0.25, 0.2961], ["Nb", "2e", 0.4474, 0.25, 0.6027], ["Nb", "2e", 0.6479, 0.25, 0.1929], ["Nb", "2e", 0.8564, 0.25, 0.8054], ["Mo", "2e", 0.1547, 0.25, 0.703], ["Mo", "2e", 0.7482, 0.25, 0.5002], ["Mo", "2e", 0.947, 0.25, 0.0987], ["Fe", "2e", 0.5517, 0.25, 0.8995]], "relaxed_in": "r²SCAN", "starting_structure": "a calculated one from the Alexandria database"}, "values": {"mean_charges_e": {"Nb": 0.43, "Mo": -0.62, "Fe": -0.71}, "charges_of_unlike_sites_e": {"Nb1": 0.52, "Nb2": 0.55, "Nb3": 0.07, "Nb4": 0.39, "Nb5": 0.56, "Nb6": 0.46, "Mo1": -0.59, "Mo2": -0.65, "Mo3": -0.61}, "mean_basin_volumes_Å3": {"Nb": 15.8, "Mo": 18.4, "Fe": 15.6}}, "ground_state": {"method": "r²SCAN", "program": "our DFT code", "energy_above_hull_meV_per_atom": 49, "magnetic_order": "antiferromagnetic"}, "run_times": {"this_property": ["Our DFT code, r²SCAN single point with Bader charges (40 atoms, 140 k-points, spin-polarised): 5.4 min on 16 vCPUs (Intel Xeon)."]}}